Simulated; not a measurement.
{"material": "amorphous ErTaO₄ on monolayer WS₂", "family": "amorphous insulators on monolayer channels", "design": {"channel": "WS2", "host": "Ta", "guest": "Er", "share": 0.5, "nitrogen": 0}, "what": "one periodic stack of amorphous ErTaO₄ and monolayer WS₂, with two interfaces", "formula": "Er18Ta18W12H8O76S24", "method": "A stack is periodic, with one perfect trigonal prismatic sheet of 12 formula units between the two faces of a film of the insulator. The film was melted and quenched alone by the learned potential PET-MAD, with every mass set to 25 u, and four hydrogens on each face, which extra anions balance (two H₂O in an oxide). Restraints kept it within 21 Å, the anions apart, and each hydrogen on an anion near its face. That potential, with D3's dispersion, laid the sheet on the film and set the stack's height. Then r²SCAN+rVV10 relaxed its atoms for up to about eight steps at Γ, and r²SCAN at one other k-point lined up the sheet and the film's middle by the potentials at their atoms. The insulator's edges are medians over 6 cells of the glass alone, which PET-MAD quenched and r²SCAN relaxed. They are from PBE0 with 1/ε∞ of exact exchange, in one snapshot of PET-MAD's zero-point and 300 K vibrations. The sheet is cut from the 2H crystal, as r²SCAN+rVV10 relaxes that. Its edges are the free sheet's in HSE06, each moved as spin–orbit coupling moves r²SCAN's. The code is our DFT code, but for the crystal, the spin–orbit shifts and the glass's ε∞, which are VASP's.", "check_against_measurements": {"summary": "This method failed its check, against 20 barriers for holes by photoemission on MoS₂ and WS₂ of one or more layers. A change of insulator was 1.31 eV off (root mean square), where 0.5 was allowed and predicting no change gives 1.28. The values were 1.0 eV off, and the worst, one each of TiO₂ and ZnO, 2.5 eV. Three changes of channel on silica were 0.95 eV off, against 0.57. Six conduction edges by internal photoemission were from 0.4 eV too low to 1.4 eV too high. These figures are from before hydrogen was tethered to the anions in the melt. The channel's gap, which the barrier for electrons subtracts, is unchecked, as are the density, the permittivity and the bonds.", "properties": {}}, "known_limit": "Where our DFT code holds a lanthanide's 4f shell in the core, it uses pslibrary's PAW files with an added f projector. That projector was set by agreement with VASP, so a repeat in VASP isn't wholly independent.", "caveats": ["The barriers rest on the dipoles of the film's faces, which the potential and the assumed amount of hydrogen set, and the standard errors leave that out. The potential feels no long-range field, and nothing keeps a film unpolarised. So a stack's barriers are for the film's middle, between faces whose own can differ by 2 eV. An insulator that is grown on a sheet may meet it quite differently, and its screening of the sheet's gap isn't included.", "A stack has a gap if r²SCAN gives it over 0.3 eV at its one k-point. The others are averaged in, and the mean is unsound if they are the majority.", "The learned potential treated Er as Y. DFT has Er with its 4f shell in the core, so the edges leave out any 4f levels.", "By our own rule, a cell is partly crystallised if its cations' strongest Bragg peak is over half a perfect crystal's. Glassy ones have 0.15 to 0.4 of it, and some lie between.", "The hybrid's gaps of these glasses can miss those of real films by about 2 eV either way. Silica's is 9.9 eV against a measured 8.9 (Afanas'ev and Stesmans, 2000).", "The quick quench leaves defects in some films, such as molecules of water, or silicon with under four anions."], "this_stack": {"electron_barrier_ev": 1.856, "hole_barrier_ev": 1.752, "r2scan_gap_at_one_k_point_ev": 2.413}, "mean_of_all_stacks": {"electron_barrier_ev": 1.552, "hole_barrier_ev": 2.058, "percent_with_a_gap": 100.0}, "partly_crystallised": false, "strongest_bragg_peak_of_the_cations": 0.368, "closest_pair_across_without_hydrogen": {"atoms": "S–O", "angstrom": 2.94}, "hydrogens_on_no_anion": 0, "oxygens_with_two_or_more_hydrogens": 2, "quench_ps": 14.4, "structure_from_learned_potential": {"lattice_angstrom": [[10.97, 0.0, 0.0], [-5.485, 9.5, 0.0], [0.0, 0.0, 24.698]], "sites_fractional": [["W", 0.156, 0.6651, 0.0543], ["S", 0.8232, 0.3317, 0.9902], ["S", 0.8226, 0.3327, 0.1168], ["W", 0.3222, 0.998, 0.0537], ["S", 0.9912, 0.6665, 0.9911], ["S", 0.988, 0.6644, 0.1173], ["W", 0.1544, 0.1629, 0.0527], ["S", 0.8239, 0.8332, 0.9905], ["S", 0.8212, 0.8306, 0.1165], ["W", 0.3225, 0.4977, 0.0527], ["S", 0.9884, 0.1649, 0.9901], ["S", 0.9898, 0.1649, 0.1168], ["W", 0.4895, 0.8325, 0.0533], ["S", 0.1556, 0.4987, 0.9904], ["S", 0.1571, 0.4977, 0.1169], ["W", 0.489, 0.3312, 0.0517], ["S", 0.1559, 0.9968, 0.9901], ["S", 0.156, 0.9987, 0.1171], ["W", 0.6557, 0.6655, 0.0523], ["S", 0.3213, 0.3308, 0.989], ["S", 0.3218, 0.3286, 0.1145], ["W", 0.8223, 0.9987, 0.0537], ["S", 0.4886, 0.6653, 0.9895], ["S", 0.4894, 0.665, 0.1153], ["W", 0.6564, 0.1652, 0.0535], ["S", 0.3218, 0.8312, 0.9907], ["S", 0.3233, 0.8326, 0.1172], ["W", 0.8235, 0.4988, 0.0531], ["S", 0.489, 0.1633, 0.9898], ["S", 0.4895, 0.1674, 0.1162], ["W", 0.9897, 0.8317, 0.054], ["S", 0.6574, 0.4991, 0.9888], ["S", 0.6546, 0.4983, 0.1152], ["W", 0.9892, 0.3313, 0.0536], ["S", 0.6562, 0.9986, 0.9902], ["S", 0.6556, 0.9987, 0.117], ["O", 0.6947, 0.4955, 0.6547], ["O", 0.6618, 0.3991, 0.5353], ["Er", 0.3936, 0.7504, 0.7345], ["Ta", 0.1122, 0.2418, 0.4758], ["Er", 0.1562, 0.2967, 0.3232], ["O", 0.0044, 0.9831, 0.7652], ["Ta", 0.086, 0.1721, 0.743], ["O", 0.5244, 0.2106, 0.6492], ["Ta", 0.2208, 0.016, 0.5439], ["Ta", 0.0502, 0.9781, 0.294], ["O", 0.498, 0.4268, 0.7253], ["Er", 0.1719, 0.6793, 0.3068], ["O", 0.1653, 0.0928, 0.4812], ["Ta", 0.7445, 0.9679, 0.6632], ["O", 0.0568, 0.2047, 0.5537], ["O", 0.0789, 0.5804, 0.3877], ["O", 0.2242, 0.9173, 0.3131], ["O", 0.4749, 0.475, 0.8501], ["Ta", 0.1242, 0.7285, 0.6194], ["O", 0.8096, 0.8731, 0.4227], ["O", 0.6803, 0.104, 0.6434], ["O", 0.0574, 0.8775, 0.5758], ["Er", 0.062, 0.4864, 0.7325], ["O", 0.3127, 0.942, 0.6046], ["O", 0.2251, 0.5138, 0.2956], ["Ta", 0.4474, 0.0361, 0.3134], ["O", 0.3277, 0.7095, 0.4509], ["O", 0.2091, 0.6584, 0.6659], ["O", 0.4155, 0.4782, 0.2144], ["Ta", 0.3582, 0.548, 0.446], ["O", 0.3781, 0.9586, 0.7185], ["O", 0.7896, 0.6357, 0.7734], ["O", 0.944, 0.5898, 0.5969], ["O", 0.6238, 0.9537, 0.4365], ["Ta", 0.1011, 0.2858, 0.6225], ["O", 0.9984, 0.2682, 0.7626], ["O", 0.3851, 0.9525, 0.3944], ["O", 0.4004, 0.8051, 0.2804], ["O", 0.8375, 0.4165, 0.715], ["O", 0.7033, 0.5506, 0.4404], ["O", 0.5135, 0.6608, 0.498], ["O", 0.9997, 0.7594, 0.4474], ["O", 0.6661, 0.4848, 0.249], ["O", 0.9417, 0.1069, 0.6682], ["Er", 0.4408, 0.3603, 0.6371], ["Ta", 0.457, 0.9303, 0.4652], ["O", 0.9055, 0.8076, 0.2499], ["O", 0.0433, 0.7875, 0.6772], ["Ta", 0.8982, 0.4117, 0.3856], ["Er", 0.1809, 0.9477, 0.4052], ["O", 0.546, 0.5503, 0.5849], ["O", 0.7023, 0.645, 0.3409], ["O", 0.6441, 0.7785, 0.2342], ["Er", 0.7005, 0.5316, 0.8599], ["Ta", 0.4731, 0.0199, 0.6526], ["O", 0.203, 0.2353, 0.677], ["O", 0.7932, 0.4756, 0.3486], ["Er", 0.4021, 0.6791, 0.5823], ["O", 0.0594, 0.8176, 0.8426], ["Er", 0.7553, 0.8241, 0.774], ["O", 0.2634, 0.9104, 0.4911], ["O", 0.9758, 0.5951, 0.266], ["O", 0.5249, 0.6725, 0.7741], ["Er", 0.4515, 0.6114, 0.29], ["O", 0.5095, 0.881, 0.533], ["O", 0.9045, 0.5571, 0.8757], ["O", 0.4955, 0.8392, 0.6508], ["O", 0.9499, 0.2959, 0.3483], ["O", 0.7945, 0.2393, 0.5468], ["O", 0.2112, 0.6844, 0.5587], ["O", 0.4483, 0.0922, 0.2426], ["O", 0.9719, 0.7941, 0.3471], ["Ta", 0.8371, 0.7268, 0.4063], ["O", 0.1826, 0.1407, 0.2561], ["Er", 0.106, 0.6418, 0.4803], ["O", 0.5296, 0.1269, 0.4879], ["O", 0.8989, 0.4522, 0.4657], ["Er", 0.1432, 0.8645, 0.7542], ["Ta", 0.4042, 0.4667, 0.7817], ["O", 0.1815, 0.6997, 0.7706], ["Ta", 0.7026, 0.4673, 0.7358], ["Er", 0.824, 0.7244, 0.6164], ["O", 0.7714, 0.7162, 0.5235], ["O", 0.2479, 0.2631, 0.7859], ["Ta", 0.607, 0.5396, 0.5138], ["Er", 0.7854, 0.3539, 0.6262], ["O", 0.7464, 0.8913, 0.5925], ["Ta", 0.7171, 0.2854, 0.4929], ["O", 0.6197, 0.0438, 0.3215], ["O", 0.7381, 0.2393, 0.4166], ["O", 0.7783, 0.7685, 0.862], ["O", 0.0037, 0.3745, 0.6442], ["Er", 0.7884, 0.0653, 0.3713], ["O", 0.6409, 0.3653, 0.7989], ["Er", 0.5418, 0.4203, 0.3767], ["O", 0.4809, 0.2143, 0.3375], ["O", 0.9347, 0.1522, 0.4517], ["O", 0.1302, 0.083, 0.3619], ["Ta", 0.825, 0.6211, 0.2829], ["O", 0.2784, 0.4442, 0.612], ["O", 0.9196, 0.0363, 0.3052], ["O", 0.4546, 0.599, 0.3819], ["O", 0.2702, 0.5097, 0.749], ["O", 0.3153, 0.1882, 0.5772], ["O", 0.4428, 0.4209, 0.4661], ["O", 0.2159, 0.3484, 0.4111], ["Er", 0.4362, 0.2879, 0.2482], ["O", 0.7701, 0.8083, 0.6858], ["Er", 0.7172, 0.8913, 0.5053], ["O", 0.3912, 0.3909, 0.3149], ["O", 0.6727, 0.9487, 0.7358], ["O", 0.186, 0.445, 0.4952], ["H", 0.628, 0.7369, 0.1985], ["H", 0.326, 0.4549, 0.1989], ["H", 0.7452, 0.815, 0.2412], ["H", 0.4626, 0.8562, 0.2508], ["H", 0.0178, 0.7169, 0.8555], ["H", 0.9862, 0.839, 0.8525], ["H", 0.7722, 0.8101, 0.8955], ["H", 0.9496, 0.518, 0.8971]]}, "structure_after_r2scan": {"lattice_angstrom": [[10.97, 0.0, 0.0], [-5.485, 9.5, 0.0], [0.0, 0.0, 24.698]], "sites_fractional": [["W", 0.1372, 0.6864, 0.0506], ["S", 0.8033, 0.3523, 0.9869], ["S", 0.8042, 0.3534, 0.114], ["W", 0.3036, 0.0197, 0.0502], ["S", 0.9719, 0.688, 0.9873], ["S", 0.9704, 0.686, 0.1145], ["W", 0.1359, 0.1848, 0.0489], ["S", 0.8048, 0.8544, 0.9872], ["S", 0.8029, 0.8524, 0.1136], ["W", 0.3034, 0.519, 0.049], ["S", 0.9687, 0.1857, 0.9862], ["S", 0.9711, 0.1862, 0.1135], ["W", 0.4705, 0.853, 0.0501], ["S", 0.136, 0.5199, 0.9863], ["S", 0.138, 0.519, 0.1136], ["W", 0.4703, 0.3528, 0.0486], ["S", 0.1366, 0.0177, 0.9862], ["S", 0.1373, 0.0204, 0.1138], ["W", 0.6367, 0.6861, 0.0495], ["S", 0.3027, 0.352, 0.9851], ["S", 0.3019, 0.3502, 0.1113], ["W", 0.8031, 0.02, 0.0504], ["S", 0.4704, 0.6869, 0.9859], ["S", 0.4695, 0.685, 0.113], ["W", 0.6369, 0.1863, 0.0506], ["S", 0.3035, 0.8527, 0.9868], ["S", 0.3042, 0.8534, 0.114], ["W", 0.8049, 0.5202, 0.0501], ["S", 0.4705, 0.1849, 0.9863], ["S", 0.47, 0.1882, 0.1136], ["W", 0.971, 0.8529, 0.0507], ["S", 0.6395, 0.5203, 0.9853], ["S", 0.6364, 0.519, 0.1127], ["W", 0.9704, 0.3527, 0.0502], ["S", 0.6368, 0.02, 0.9867], ["S", 0.6364, 0.0193, 0.1142], ["O", 0.702, 0.4832, 0.6548], ["O", 0.6613, 0.3897, 0.5385], ["Er", 0.4015, 0.743, 0.7322], ["Ta", 0.1154, 0.2336, 0.4746], ["Er", 0.154, 0.2849, 0.3254], ["O", 0.0174, 0.9791, 0.7632], ["Ta", 0.0978, 0.1686, 0.7403], ["O", 0.5345, 0.2056, 0.6508], ["Ta", 0.2244, 0.0105, 0.5456], ["Ta", 0.0583, 0.9737, 0.2993], ["O", 0.5071, 0.4174, 0.7237], ["Er", 0.1735, 0.6714, 0.3103], ["O", 0.1658, 0.082, 0.4828], ["Ta", 0.7591, 0.9648, 0.6608], ["O", 0.0692, 0.2046, 0.5527], ["O", 0.0824, 0.5749, 0.3892], ["O", 0.2209, 0.9105, 0.3159], ["O", 0.4853, 0.4757, 0.8473], ["Ta", 0.1274, 0.727, 0.6202], ["O", 0.8089, 0.8647, 0.4262], ["O", 0.6916, 0.1005, 0.6439], ["O", 0.0637, 0.8684, 0.5802], ["Er", 0.0776, 0.4861, 0.7269], ["O", 0.3215, 0.9376, 0.606], ["O", 0.2224, 0.5041, 0.2977], ["Ta", 0.4501, 0.033, 0.3168], ["O", 0.3305, 0.7053, 0.4516], ["O", 0.2295, 0.658, 0.6621], ["O", 0.4233, 0.472, 0.2172], ["Ta", 0.3571, 0.5425, 0.4472], ["O", 0.3923, 0.9533, 0.72], ["O", 0.7952, 0.6265, 0.7717], ["O", 0.9456, 0.5857, 0.6006], ["O", 0.6251, 0.9465, 0.4373], ["Ta", 0.116, 0.286, 0.6211], ["O", 0.0152, 0.2712, 0.7575], ["O", 0.3841, 0.9466, 0.3961], ["O", 0.4003, 0.7969, 0.2859], ["O", 0.8511, 0.4112, 0.7148], ["O", 0.7038, 0.5276, 0.4431], ["O", 0.5066, 0.6453, 0.5022], ["O", 0.006, 0.7507, 0.4541], ["O", 0.6671, 0.4814, 0.2543], ["O", 0.9568, 0.1052, 0.665], ["Er", 0.4551, 0.356, 0.6362], ["Ta", 0.4601, 0.9263, 0.4667], ["O", 0.909, 0.8039, 0.2577], ["O", 0.064, 0.7759, 0.6843], ["Ta", 0.901, 0.4031, 0.3871], ["Er", 0.1791, 0.9357, 0.4085], ["O", 0.5709, 0.5519, 0.5873], ["O", 0.7079, 0.6353, 0.3485], ["O", 0.6378, 0.7591, 0.2384], ["Er", 0.7074, 0.532, 0.8557], ["Ta", 0.4834, 0.0146, 0.6532], ["O", 0.2187, 0.2353, 0.6753], ["O", 0.7927, 0.4628, 0.3506], ["Er", 0.3936, 0.6754, 0.5862], ["O", 0.0659, 0.8068, 0.8418], ["Er", 0.7711, 0.8182, 0.7692], ["O", 0.2692, 0.9083, 0.4932], ["O", 0.9793, 0.5918, 0.2715], ["O", 0.5394, 0.6702, 0.7686], ["Er", 0.443, 0.5982, 0.2932], ["O", 0.5084, 0.87, 0.5339], ["O", 0.9049, 0.5534, 0.8775], ["O", 0.5097, 0.837, 0.6514], ["O", 0.953, 0.2873, 0.35], ["O", 0.8008, 0.2376, 0.549], ["O", 0.2097, 0.6781, 0.5586], ["O", 0.4471, 0.0885, 0.2462], ["O", 0.9744, 0.7913, 0.3561], ["Ta", 0.8396, 0.7179, 0.4154], ["O", 0.1887, 0.1374, 0.2608], ["Er", 0.1108, 0.6308, 0.4805], ["O", 0.5374, 0.1212, 0.4894], ["O", 0.9055, 0.4454, 0.4674], ["Er", 0.1645, 0.8623, 0.7574], ["Ta", 0.4159, 0.4649, 0.7785], ["O", 0.1959, 0.6934, 0.7691], ["Ta", 0.7121, 0.4569, 0.735], ["Er", 0.8112, 0.7042, 0.6115], ["O", 0.7708, 0.7063, 0.5167], ["O", 0.2588, 0.2624, 0.7837], ["Ta", 0.6038, 0.5253, 0.513], ["Er", 0.7943, 0.3473, 0.6271], ["O", 0.7558, 0.8848, 0.5897], ["Ta", 0.7236, 0.2829, 0.4948], ["O", 0.6224, 0.0414, 0.3244], ["O", 0.7454, 0.2313, 0.4188], ["O", 0.788, 0.7656, 0.8572], ["O", 0.0178, 0.3751, 0.6419], ["Er", 0.7913, 0.0616, 0.3741], ["O", 0.6491, 0.3594, 0.7992], ["Er", 0.5432, 0.4165, 0.3787], ["O", 0.4859, 0.2133, 0.3403], ["O", 0.9383, 0.1445, 0.4511], ["O", 0.141, 0.0802, 0.3669], ["Ta", 0.8261, 0.6146, 0.2893], ["O", 0.2956, 0.4435, 0.6098], ["O", 0.9309, 0.0381, 0.312], ["O", 0.4578, 0.5952, 0.3834], ["O", 0.283, 0.5085, 0.7451], ["O", 0.3271, 0.1845, 0.577], ["O", 0.4417, 0.4105, 0.4655], ["O", 0.2175, 0.3445, 0.411], ["Er", 0.4381, 0.2835, 0.2541], ["O", 0.7828, 0.8008, 0.6819], ["Er", 0.7057, 0.8714, 0.5053], ["O", 0.3891, 0.384, 0.3182], ["O", 0.6994, 0.9501, 0.734], ["O", 0.1824, 0.4404, 0.4932], ["H", 0.6265, 0.6973, 0.2084], ["H", 0.3353, 0.4497, 0.2003], ["H", 0.7389, 0.8063, 0.2468], ["H", 0.4616, 0.8447, 0.2556], ["H", 0.0197, 0.7062, 0.8562], ["H", 0.9946, 0.8321, 0.8502], ["H", 0.7731, 0.8071, 0.889], ["H", 0.948, 0.5006, 0.8893]]}, "definitions": "The barrier for holes is the channel's valence edge less the insulator's, and that for electrons is the insulator's conduction edge less the channel's. By our own rule, the glass's valence edge passes over one filled level for every 20 anions, which in oxides usually puts it 0.2 to 0.7 eV under the highest, and with nitrogen can put it further. Its conduction edge passes over up to as many empty levels that are spread over fewer than ten atoms.", "run_times": ["r²SCAN and HSE06 on the channel in our DFT code, 2 runs (3 to 12 atoms): 22 to 28 s each on 16 vCPUs (AMD EPYC, Intel Xeon).", "melt, quench and vibrations of the glass with PET-MAD, 6 runs (96 atoms): 819 to 1,031 s each on 4 vCPUs (Intel Xeon).", "r²SCAN relaxation of the glass in our DFT code, 6 runs (96 atoms): 144 to 791 s each on 16 vCPUs (AMD EPYC, Intel Xeon).", "levels of the glass in our DFT code, once with HSE06 and twice with dielectric-dependent PBE0, 6 runs (96 atoms): 209 to 1,172 s each on 16 vCPUs (AMD EPYC, Intel Xeon).", "melt and quench of the film with PET-MAD, 16 runs (120 atoms): 681 to 2,093 s each on 4 vCPUs (AMD EPYC, Intel Xeon).", "relaxation of the sheet on the film with PET-MAD and D3, 16 runs (156 atoms): 253 to 636 s each on 4 vCPUs (AMD EPYC, Intel Xeon).", "r²SCAN+rVV10 relaxation of the stack in our DFT code, 16 runs (156 atoms): 68 to 209 s each on 16 vCPUs (AMD EPYC, Intel Xeon)."]}